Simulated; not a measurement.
{"formula": "Ti8CN2", "space_group": "C2/m", "property": "orbital make-up of the electronic states", "method": {"name": "r²SCAN, with Löwdin's projections of the states", "program": "our DFT code", "known_error": "In our tests on 61 crystals, our DFT code and VASP agreed within 0.05 eV on a centre and 1 point on a share nine times in ten, but another choice of orbitals often changes a share by 10 to 60% of itself, and typically moves a centre by 0.1 eV, or by 0.3 for an early metal's d and 0.7 for a metal's p."}, "notes": ["Our DFT code projects the states on free atoms' orbitals, made orthogonal by Löwdin's method, and our own script averages over energy, so counts and shares are approximate.", "A shell's centre is the mean energy of the middle 80% of its filled states, over all its element's atoms, and its marks are the means around their 10% and 90% points. Its count includes its share of the bonds, so a formally empty shell has one too.", "What a shell has below the lowest energy that is counted, as in the 2s bands of N, O and F, is left out, so its count can be short.", "Energies are from the Fermi level, and states are counted down to −12 eV. A shell may have gaps between its marks, so its centre is a mean and needn't be a level. Weight in a distant band can pull a mark far out, and the centre too.", "Densities of states are of both spins, and are converged to about 5%, except beside narrow peaks and in dips. Those at the Fermi level are averaged over about 0.1 eV, so beside a steep edge they take in its tail.", "The rest of the states lies in shells that aren't named, such as most elements' outer s, or in no orbital, as between the atoms. Most metals' empty p shells aren't projected on, so their neighbours' counts and shares take in part of that weight."], "caution": "The crystal's structure or ground state is in some doubt; see the notes after the results.", "structure": {"cell": {"a": 10.303, "b": 5.997, "c": 5.111, "beta": 108.33}, "sites": [["Ti", "4i", 0.1271, 0, 0.7525], ["Ti", "4i", 0.3782, 0, 0.2693], ["Ti", "8j", 0.1292, 0.2414, 0.2543], ["C", "2a", 0, 0, 0], ["N", "4i", 0.2538, 0, 0.511]], "relaxed_in": "r²SCAN", "starting_structure": "a calculated one from the Alexandria database"}, "values": {"filled_shells": {"Ti 3d": {"electrons_per_atom": 2.8, "centre_eV": -1.66, "lower_mark_eV": -5.1, "upper_mark_eV": -0.3}, "C 2p": {"electrons_per_atom": 3.4, "centre_eV": -3.44, "lower_mark_eV": -5.0, "upper_mark_eV": -2.3}, "N 2p": {"electrons_per_atom": 4.2, "centre_eV": -5.29, "lower_mark_eV": -6.1, "upper_mark_eV": -3.4}}, "states_at_the_fermi_level_per_eV_per_atom": 0.7, "mean_states_per_eV_per_atom_in_ranges_from_the_fermi_level": {"−1.5 to 0 eV": 0.92, "−0.3 to 0 eV": 0.81, "0 to 0.3 eV": 0.71, "0 to 1.5 eV": 0.86}, "shares_at_the_fermi_level_percent": {"Ti 3d": 87, "N 2p": 2, "C 2p": 1, "the rest": 10}, "states_at_the_fermi_level_per_eV_per_atom_of_its_element": {"Ti 3d": 0.84, "C 2p": 0.075, "N 2p": 0.068}}, "ground_state": {"method": "r²SCAN", "program": "our DFT code", "energy_above_hull_meV_per_atom": 100, "magnetic_order": "antiferromagnetic", "kind_of_order_is_decided_in_this_method": false}, "notes_on_the_results": {"notes": ["Within 1.5 eV of the Fermi level the density of states, per eV and atom and averaged over about 0.1 eV, is highest (1.12) at −1.25 eV. It stays above half of that from −1.73 to +0.28 eV, which reaches beyond those 1.5 eV. Within 1.5 eV of the Fermi level it is lowest (0.52) at +0.30 eV.", "The remaining notes are on the crystal's structure and ground state.", "The magnetic order is undecided, since the lowest states are too close to rank with confidence. Only some starts reach its moments, and DFT often gives such a metal moments that the real one lacks, so this one's may not be real."]}, "run_times": {"this_property": ["Our DFT code, r²SCAN single point with density of states (22 atoms, 7×7×7 k-mesh, 13×13×13 k-mesh for the density of states, spin-polarised): 6.2 min on 16 vCPUs (AMD EPYC)."]}}